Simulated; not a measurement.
{"formula": "PrAsTe", "space_group": "Pnma", "property": "refractive index and optical absorption", "method": {"name": "r²SCAN+rVV10 by independent particles, moved to HSE06's gap, without excitons, local fields, phonons or spin–orbit coupling", "program": "our DFT code"}, "notes": ["If p, d or f levels of Te form a band edge, spin–orbit coupling mixes them, which can shrink the spread between polarisations. The 4f electrons of Pr are held in the core, so every transition from or to them is missing, and the real crystal can absorb light below these onsets.", "Coordinates of k are in the reciprocal axes of the conventional cell.", "The remaining notes are on the crystal's structure and ground state.", "Pr is calculated as trivalent, with its 4f electrons held in the core, so their moment and levels are left out. Its PAW file is pslibrary's, regenerated with an added f projector that was set by agreement with VASP.", "Without spin–orbit coupling, a narrow gap in r²SCAN+rVV10 of a compound of Sb, Te, Hg or Tl can be too wide as well as too narrow.", "The ground state's values with spin–orbit coupling are our DFT code's without it, plus the changes that VASP finds in r²SCAN, since our DFT code can't add it with our PAW files that hold 4f electrons in the core."], "caution": "Some of these results are doubtful; see the notes after them.", "values": {"refractive_index_at_long_wavelengths": 4.12, "electronic_permittivity": 17.0, "refractive_index_at_589_nm": 4.19, "refractive_index_at_589_nm_by_polarisation": {"along a": 4.34, "along b": 4.62, "along c": 3.69}, "birefringence_at_long_wavelengths": 0.461, "birefringence_at_589_nm": 0.927, "abbe_number": null, "onset_of_direct_absorption_at_1_per_μm_eV": 0.51, "onset_above_band_gap_eV": 0.06, "onset_of_direct_absorption_at_10_per_μm_eV": 1.64, "direct_absorption_at_589_nm_per_μm": 26, "efficiency_of_an_ideal_solar_cell_0.5_μm_thick_by_direct_absorption_percent": 11.5}, "structure": {"cell": {"a": 7.792, "b": 4.141, "c": 10.254}, "sites": [["Pr", "4c", 0.2258, 0.25, 0.1579], ["As", "4c", 0.0908, 0.25, 0.4617], ["Te", "4c", 0.0904, 0.25, 0.8516]], "relaxed_in": "r²SCAN+rVV10", "starting_structure": "a measured one from the Crystallography Open Database"}, "ground_state": {"method": "r²SCAN+rVV10", "program": "our DFT code", "energy_above_hull_meV_per_atom": 0, "magnetic_order_without_4f_moments": "none"}, "notes_on_the_results": {"notes": ["Every transition is moved up by 0.21 eV, which makes the least direct gap 0.48 eV, as in HSE06. The band gap in HSE06 is 0.44 eV, and without phonons nothing is absorbed between the two.", "The transition across r²SCAN+rVV10's least direct gap, at the zone-boundary point k = (0.5, 0, 0.5), is allowed: its Kane energy 2|p|²/m is 1.08 eV, as a mean over polarisations (1.6 along a, 0.00 along b and 1.6 along c). Several states lie at each end, and the Kane energy is summed over those at one end.", "Some polarisation reaches 1 per μm at 0.49 eV, and at 0.82 eV all of them do, a spread of 0.33 eV. By axis, it is first reached at 0.49 eV along a, 0.82 eV along b and 0.49 eV along c.", "Up to 7 eV, the mean ε₂, smoothed, has peaks of 5.8 at 1.0 eV and 17 at 3.6 eV.", "Light of 589 nm lies above the direct gap, so the index there is the real part of a complex one, which we haven't tested and which can change fast with the wavelength. The mean index doesn't rise from 656 nm to 486, where it is 4.30 and 4.27, so it has no Abbe number.", "Sunlight (AM1.5G) offers 66.8 mA/cm² above the band gap of 0.44 eV, of which a film 500 nm thick on a mirror, with no reflection at its front, absorbs 65.0. With only the radiative loss of a perfect absorber with that gap, a film's efficiency would be 11.5%.", "The onsets share the error of HSE06's gap. We have no test on a narrow gap among heavy atoms with 4f electrons in the core, and in our tests on 56 compounds of Tl, Pb or Bi, HSE06 without spin–orbit coupling missed the measured gap by 0.5 eV on average, and was usually too wide.", "The remaining notes are on the crystal's structure and ground state.", "Learned potentials relaxed some other structures of this formula and put them higher, and DFT didn't calculate them, so one may still be lower.", "The ground state's band edges weren't searched for again with spin–orbit coupling, so its gap with that may be too wide."], "on_the_method": {"known_error": "We have no test with 4f electrons held in the core, and in our tests on 54 other crystals with direct gaps over 1.2 eV, it missed the refractive index measured below the gap by 3% on average."}}, "run_times": {"this_property": ["Our DFT code, HSE06 single point with band energies, 2 runs (12 atoms, 72 k-points): 5.2 min (bands at 4 k-points) and 5.9 min (bands at 5 k-points) on 16 vCPUs (AMD EPYC).", "Our DFT code, r²SCAN+rVV10 single point with independent-particle optics, 2 runs (12 atoms, 108 k-points): 43 s (1 k-point for the optics, 36 empty bands) and 17 min (80 empty bands) on 4 vCPUs (AMD EPYC).", "Together these used 4.1 vCPU-hours."]}}